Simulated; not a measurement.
{"series": "Ions by the loss of X from Al(OiPr)X2, in the gas", "what_changes": "the ligand X", "about": "These values are gathered from the members' own records, and the series may have further members that aren't given here. A pair of members is compared in the methods that have both. The methods disagree on it if two put it in opposite orders, each by more than any stated margin, and it's otherwise too close to tell if one is within that margin. Signs are counted likewise. A percentage is null where the mean size is within the margin. Agreement between methods doesn't show that they're right.", "quantities": [{"quantity": "the threshold at 0 K of dissociative attachment, with the electron on what is lost, in eV", "methods_and_checks": ["A threshold is the least energy that an electron has to bring for the parts at rest, with no barrier or resonance calculated, and a negative one means that the step gives out energy. Single points in PySCF, in a triple-zeta basis with diffuse functions (quadruple zeta for CCSD(T)), on ωB97X-D3(BJ) structures, with a shared spin–orbit shift and, unless the value is vertical, zero-point energy. A member may never have been made. Each ion has the lowest form that any start reached. Other isomers weren't searched for, and may lie lower. Thresholds of attachment aren't checked against measurements."], "members": [{"member": "e⁻ + AlH2(OiPr) → AlH(OiPr) + H⁻ (X = H)", "ωB97M-V": 2.89, "PBE0-D3(BJ)": 2.79, "r²SCAN-D4": 2.72, "B2GP-PLYP-D3(BJ)": 3.0, "CCSD(T)": 2.88}, {"member": "e⁻ + AlMe2(OiPr) → AlMe(OiPr) + CH3⁻ (X = Me)", "ωB97M-V": 3.58, "PBE0-D3(BJ)": 3.45, "r²SCAN-D4": 3.37, "B2GP-PLYP-D3(BJ)": 3.5, "CCSD(T)": 3.49}, {"member": "e⁻ + AlCl2(OiPr) → AlCl(OiPr) + Cl⁻ (X = Cl)", "ωB97M-V": 1.54, "PBE0-D3(BJ)": 1.38, "r²SCAN-D4": 1.38, "B2GP-PLYP-D3(BJ)": 1.46, "CCSD(T)": 1.52}], "agreement": {"margin": 0.05, "all methods": {"on_each_member's_sign": {"agree": 3, "disagree": 0}, "on_each_pair's_order": {"agree": 3, "disagree": 0}}, "PBE0-D3(BJ) against ωB97M-V": {"on_each_member's_sign": {"agree": 3, "disagree": 0}, "on_each_pair's_order": {"agree": 3, "disagree": 0}, "mean_difference": -0.13, "mean_absolute_difference_as_percent_of_the_mean_size": 4.9, "mean_absolute_difference_in_changes_between_members_as_percent_of_their_mean_size": 2.9}, "r²SCAN-D4 against ωB97M-V": {"on_each_member's_sign": {"agree": 3, "disagree": 0}, "on_each_pair's_order": {"agree": 3, "disagree": 0}, "mean_difference": -0.18, "mean_absolute_difference_as_percent_of_the_mean_size": 6.7, "mean_absolute_difference_in_changes_between_members_as_percent_of_their_mean_size": 2.5}, "B2GP-PLYP-D3(BJ) against ωB97M-V": {"on_each_member's_sign": {"agree": 3, "disagree": 0}, "on_each_pair's_order": {"agree": 3, "disagree": 0}, "mean_difference": -0.0167, "mean_absolute_difference_as_percent_of_the_mean_size": 3.4, "mean_absolute_difference_in_changes_between_members_as_percent_of_their_mean_size": 9.3}, "CCSD(T) against ωB97M-V": {"on_each_member's_sign": {"agree": 3, "disagree": 0}, "on_each_pair's_order": {"agree": 3, "disagree": 0}, "mean_difference": -0.04, "mean_absolute_difference_as_percent_of_the_mean_size": 1.5, "mean_absolute_difference_in_changes_between_members_as_percent_of_their_mean_size": 3.9}}}, {"quantity": "the threshold at 0 K of dissociative ionisation, in eV", "methods_and_checks": ["A threshold is the least energy that an electron has to bring for the parts at rest, with no barrier or resonance calculated, and a negative one means that the step gives out energy. Single points in PySCF, in a triple-zeta basis with diffuse functions (quadruple zeta for CCSD(T)), on ωB97X-D3(BJ) structures, with a shared spin–orbit shift and, unless the value is vertical, zero-point energy. A member may never have been made. Each ion has the lowest form that any start reached. Other isomers weren't searched for, and may lie lower. The check that follows covers only the members that are marked as within it. On 16 measured thresholds of dissociative ionisation (of halomethanes, three hydrides and three carbonyls), ωB97M-V is off by a mean of 0.25 eV (2.1%), which passes the limit of 3% that was set beforehand, as do its trends."], "members": [{"member": "e⁻ + AlH2(OiPr) → AlH(OiPr)⁺ + H + 2 e⁻ (X = H)", "ωB97M-V": 10.21, "PBE0-D3(BJ)": 10.16, "r²SCAN-D4": 10.23, "B2GP-PLYP-D3(BJ)": 10.13, "CCSD(T)": 10.26}, {"member": "e⁻ + AlMe2(OiPr) → AlMe(OiPr)⁺ + CH3 + 2 e⁻ (X = Me)", "ωB97M-V": 9.77, "PBE0-D3(BJ)": 9.72, "r²SCAN-D4": 9.64, "B2GP-PLYP-D3(BJ)": 9.65, "CCSD(T)": 9.8}, {"member": "e⁻ + AlCl2(OiPr) → AlCl(OiPr)⁺ (rearranged) + Cl + 2 e⁻ (X = Cl)", "note": "AlCl(OiPr)⁺ has 1 new Al–C contact at a bonding distance (2.23 Å). So this value isn't comparable with an intact ion's.", "ωB97M-V": 12.06, "PBE0-D3(BJ)": 11.99, "r²SCAN-D4": 12.06, "B2GP-PLYP-D3(BJ)": 12.07, "CCSD(T)": 12.14}], "agreement": {"margin": 0.05, "all methods": {"on_each_member's_sign": {"agree": 3, "disagree": 0}, "on_each_pair's_order": {"agree": 3, "disagree": 0}}, "PBE0-D3(BJ) against ωB97M-V": {"on_each_member's_sign": {"agree": 3, "disagree": 0}, "on_each_pair's_order": {"agree": 3, "disagree": 0}, "mean_difference": -0.0567, "mean_absolute_difference_as_percent_of_the_mean_size": 0.5, "mean_absolute_difference_in_changes_between_members_as_percent_of_their_mean_size": 0.9}, "r²SCAN-D4 against ωB97M-V": {"on_each_member's_sign": {"agree": 3, "disagree": 0}, "on_each_pair's_order": {"agree": 3, "disagree": 0}, "mean_difference": -0.0367, "mean_absolute_difference_as_percent_of_the_mean_size": 0.5, "mean_absolute_difference_in_changes_between_members_as_percent_of_their_mean_size": 6.6}, "B2GP-PLYP-D3(BJ) against ωB97M-V": {"on_each_member's_sign": {"agree": 3, "disagree": 0}, "on_each_pair's_order": {"agree": 3, "disagree": 0}, "mean_difference": -0.0633, "mean_absolute_difference_as_percent_of_the_mean_size": 0.7, "mean_absolute_difference_in_changes_between_members_as_percent_of_their_mean_size": 5.7}, "CCSD(T) against ωB97M-V": {"on_each_member's_sign": {"agree": 3, "disagree": 0}, "on_each_pair's_order": {"agree": 3, "disagree": 0}, "mean_difference": 0.0533, "mean_absolute_difference_as_percent_of_the_mean_size": 0.5, "mean_absolute_difference_in_changes_between_members_as_percent_of_their_mean_size": 2.2}}}, {"quantity": "the threshold at 0 K of dissociative attachment, with the electron on what remains, in eV", "methods_and_checks": ["A threshold is the least energy that an electron has to bring for the parts at rest, with no barrier or resonance calculated, and a negative one means that the step gives out energy. Single points in PySCF, in a triple-zeta basis with diffuse functions (quadruple zeta for CCSD(T)), on ωB97X-D3(BJ) structures, with a shared spin–orbit shift and, unless the value is vertical, zero-point energy. A member may never have been made. Each ion has the lowest form that any start reached. Other isomers weren't searched for, and may lie lower. Thresholds of attachment aren't checked against measurements."], "members": [{"member": "e⁻ + AlH2(OiPr) → AlH(OiPr)⁻ + H (X = H)", "ωB97M-V": 2.4, "PBE0-D3(BJ)": 2.27, "r²SCAN-D4": 2.38, "B2GP-PLYP-D3(BJ)": 2.45, "CCSD(T)": 2.37}, {"member": "e⁻ + AlMe2(OiPr) → AlMe(OiPr)⁻ + CH3 (X = Me)", "ωB97M-V": 2.44, "PBE0-D3(BJ)": 2.34, "r²SCAN-D4": 2.26, "B2GP-PLYP-D3(BJ)": 2.41, "CCSD(T)": 2.32}, {"member": "e⁻ + AlCl2(OiPr) → AlCl(OiPr)⁻ + Cl (X = Cl)", "ωB97M-V": 3.03, "PBE0-D3(BJ)": 3.03, "r²SCAN-D4": 3.18, "B2GP-PLYP-D3(BJ)": 3.09, "CCSD(T)": 3.02}], "agreement": {"margin": 0.05, "all methods": {"on_each_member's_sign": {"agree": 3, "disagree": 0}, "on_each_pair's_order": {"agree": 2, "disagree": 1}}, "PBE0-D3(BJ) against ωB97M-V": {"on_each_member's_sign": {"agree": 3, "disagree": 0}, "on_each_pair's_order": {"agree": 2, "disagree": 0, "too_close_to_tell": 1}, "mean_difference": -0.0767, "mean_absolute_difference_as_percent_of_the_mean_size": 2.9, "mean_absolute_difference_in_changes_between_members_as_percent_of_their_mean_size": 20.6}, "r²SCAN-D4 against ωB97M-V": {"on_each_member's_sign": {"agree": 3, "disagree": 0}, "on_each_pair's_order": {"agree": 2, "disagree": 0, "too_close_to_tell": 1}, "mean_difference": -0.0167, "mean_absolute_difference_as_percent_of_the_mean_size": 4.4, "mean_absolute_difference_in_changes_between_members_as_percent_of_their_mean_size": 52.4}, "B2GP-PLYP-D3(BJ) against ωB97M-V": {"on_each_member's_sign": {"agree": 3, "disagree": 0}, "on_each_pair's_order": {"agree": 2, "disagree": 0, "too_close_to_tell": 1}, "mean_difference": 0.0267, "mean_absolute_difference_as_percent_of_the_mean_size": 1.8, "mean_absolute_difference_in_changes_between_members_as_percent_of_their_mean_size": 14.3}, "CCSD(T) against ωB97M-V": {"on_each_member's_sign": {"agree": 3, "disagree": 0}, "on_each_pair's_order": {"agree": 2, "disagree": 0, "too_close_to_tell": 1}, "mean_difference": -0.0533, "mean_absolute_difference_as_percent_of_the_mean_size": 2.0, "mean_absolute_difference_in_changes_between_members_as_percent_of_their_mean_size": 17.5}}}]}